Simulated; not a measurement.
{"formula": "Bi3NbO7", "space_group": "P-1", "property": "band gap under pressure", "method": {"name": "r²SCAN, from cells of slightly less and more volume with the shape and atoms relaxed, at 0 K", "program": "dft", "known_error": "In our tests of r²SCAN on nine mostly stiff crystals without moments, the gap's dE/d ln V was on average 1.0 eV from the measured one and its dE/dP 7 meV per GPa, though a soft crystal's error per GPa can be many times that."}, "notes": ["The slopes leave out spin–orbit coupling, which can change them.", "The remaining notes are on the crystal's structure and ground state.", "With spin–orbit coupling a gap in r²SCAN is usually too narrow, so it needn't be nearer the real one than the gap without."], "caution": "Some of these results are doubtful; see the notes after them.", "values": {"gap_slope_with_pressure_meV_per_GPa": -14.1, "gap_slope_with_log_volume_eV": 1.11, "least_direct_gap_slope_with_log_volume_eV": null, "hydrostatic_bulk_modulus_GPa": 78.8}, "structure": {"cell": {"a": 6.657, "b": 6.966, "c": 7.64, "alpha": 73.15, "beta": 88.9, "gamma": 75.6}, "sites": [["Bi", "2i", 0.2599, 0.4884, 0.3805], ["Bi", "2i", 0.2657, 0.5389, 0.8719], ["Bi", "2i", 0.4841, 0.0148, 0.7569], ["Nb", "1a", 0, 0, 0], ["Nb", "1b", 0, 0, 0.5], ["O", "2i", 0.0924, 0.9295, 0.7684], ["O", "2i", 0.1036, 0.6978, 0.1264], ["O", "2i", 0.0972, 0.697, 0.5278], ["O", "2i", 0.2752, 0.0392, 0.4337], ["O", "2i", 0.2753, 0.0501, 0.0331], ["O", "2i", 0.4736, 0.3819, 0.689], ["O", "2i", 0.4725, 0.3343, 0.1292]], "relaxed_in": "r²SCAN", "starting_structure": "a guess, made by putting other elements into another crystal's structure, and relaxing or resizing it with learned potentials"}, "ground_state": {"method": "r²SCAN", "program": "dft", "energy_above_hull_meV_per_atom": 0, "band_gap_eV": 2.77, "band_gap_with_spin_orbit_eV": 2.51, "magnetic_order": "none"}, "notes_on_the_results": {"notes": ["With 2% less and more volume (steps of 0.02 in ln V), and the shape and atoms relaxed, the pressure changes by +1.71 and −1.44 GPa, which is a bulk modulus of 78.8 GPa. Each 1% of volume changes a by 0.36%, b by 0.52% and c by 0.15%, and the angles too.", "The r²SCAN gap changes by −23 meV when squeezed and by +22 meV when stretched, so dE/d ln V is 1.11 eV and dE/dP is −14.1 meV per GPa.", "The least direct gap changes by −59 meV when squeezed and by +26 meV when stretched. Those make no single slope. The squeezed side alone gives a dE/d ln V of 2.97 eV and the stretched side 1.30, and neither counts as a result.", "The remaining notes are on the crystal's structure and ground state.", "Without spin–orbit coupling, a wide gap in r²SCAN of an oxide of Bi is typically within about 10% of the measured edge of absorption."]}, "run_times": {"this_property": ["r²SCAN relaxation in a fixed cell, 11 runs (22 atoms, 120 k-points): from 21 s (1 step) to 82 s (6 steps) on 16 vCPUs (AMD EPYC), summing to 9.4 min.", "r²SCAN single point with band energies, 3 runs (22 atoms, 36 k-points): from 12 s (bands at 80 k-points) to 16 s (bands at 86 k-points) on 16 vCPUs (AMD EPYC), summing to 43 s.", "Together these used 2.7 vCPU-hours."]}}